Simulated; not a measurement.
{"formula": "TiTaNi6", "space_group": "P-6m2", "property": "orbital make-up of the electronic states", "method": {"name": "r²SCAN, with Löwdin's projections of the states", "program": "our DFT code", "known_error": "In our tests on 61 crystals, our DFT code and VASP agreed within 0.05 eV on a centre and 1 point on a share nine times in ten, but another choice of orbitals often changes a share by 10 to 60% of itself, and typically moves a centre by 0.1 eV, or by 0.3 for an early metal's d and 0.7 for a metal's p."}, "notes": ["Our DFT code projects the states on free atoms' orbitals, made orthogonal by Löwdin's method, and our own script averages over energy, so counts and shares are approximate.", "A shell's centre is the mean energy of the middle 80% of its filled states, over all its element's atoms, and its marks are the means around their 10% and 90% points. Its count includes its share of the bonds, so a formally empty shell has one too.", "Energies are from the Fermi level, and states are counted down to −12 eV, or −17 for Ti 3d and Ta 5d. A shell may have gaps between its marks, so its centre is a mean and needn't be a level. Weight in a distant band can pull a mark far out, and the centre too.", "Densities of states are of both spins, and are converged to about 5%, except beside narrow peaks and in dips. Those at the Fermi level are averaged over about 0.1 eV, so beside a steep edge they take in its tail.", "The rest of the states lies in shells that aren't named, such as most elements' outer s, or in no orbital, as between the atoms. Most metals' empty p shells aren't projected on, so their neighbours' counts and shares take in part of that weight.", "These states are calculated without spin–orbit coupling, which would split Ta 5d."], "structure": {"cell": {"a": 5.077, "c": 4.194}, "sites": [["Ti", "1a", 0, 0, 0], ["Ta", "1d", "1/3", "2/3", 0.5], ["Ni", "3j", 0.5053, 0.4947, 0], ["Ni", "3k", 0.8296, 0.1704, 0.5]], "relaxed_in": "r²SCAN", "starting_structure": "a calculated one from the Materials Project"}, "values": {"filled_shells": {"Ti 3d": {"electrons_per_atom": 2.9, "centre_eV": -2.86, "lower_mark_eV": -5.0, "upper_mark_eV": -1.0}, "Ta 5d": {"electrons_per_atom": 4.1, "centre_eV": -3.66, "lower_mark_eV": -5.4, "upper_mark_eV": -1.3}, "Ni 3d": {"electrons_per_atom": 8.8, "centre_eV": -2.44, "lower_mark_eV": -4.2, "upper_mark_eV": -1.0}}, "states_at_the_fermi_level_per_eV_per_atom": 0.43, "mean_states_per_eV_per_atom_in_ranges_from_the_fermi_level": {"−1.5 to 0 eV": 1.1, "−0.3 to 0 eV": 0.46, "0 to 0.3 eV": 0.51, "0 to 1.5 eV": 0.87}, "shares_at_the_fermi_level_percent": {"Ni 3d": 55, "Ti 3d": 14, "Ta 5d": 14, "the rest": 17}, "states_at_the_fermi_level_per_eV_per_atom_of_its_element": {"Ti 3d": 0.49, "Ta 5d": 0.46, "Ni 3d": 0.32}}, "ground_state": {"method": "r²SCAN", "program": "our DFT code", "energy_above_hull_meV_per_atom": 11, "magnetic_order": "none"}, "notes_on_the_results": {"notes": ["Within 1.5 eV of the Fermi level the density of states, per eV and atom and averaged over about 0.1 eV, is highest (2.48) at −1.45 eV. Within 1.5 eV of the Fermi level it is lowest (0.076) at −0.40 eV."]}, "run_times": {"this_property": ["Our DFT code, r²SCAN single point with density of states (8 atoms, 576 k-points, 3,600-point k-mesh for the density of states): 93 s on 4 vCPUs (AMD EPYC)."]}}